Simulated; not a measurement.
{"formula": "Pr2NiO4", "space_group": "P4_2/ncm", "property": "altermagnetism and spin splitting", "method": {"name": "r²SCAN+U (U = 2.4 eV on Ni)", "program": "our DFT code", "known_error": "Its classing of a given order agreed with a second analysis for all 137 antiferromagnets in our tests, and r²SCAN overstated the largest splitting by 40% in the one metal that we set against photoemission (Yang et al., arXiv:2405.12575)."}, "notes": ["These values belong to the calculated collinear order, which may well not be the real one, and another order would have others.", "In the calculated order, spins are opposed in all of the Ni–Ni pairs at 3.90 Å and in none at 5.52 Å. The real crystal's pattern can be another.", "The class leaves out the moments of the 4f electrons that are held in the core, and so holds only while those have no order of their own.", "The remaining notes are on the crystal's structure and ground state.", "Pr is calculated as trivalent, with its 4f electrons held in the core, so their moment and levels are left out. Its PAW file is pslibrary's, regenerated with an added f projector that was set by agreement with VASP.", "Pr's filled 4f level can really lie above the anions' bands, and narrow the gap greatly.", "In our tests on oxides of divalent Mn or Ni, the gap in r²SCAN with a U was mostly too narrow, by up to 1.8 eV.", "r²SCAN+U can choose the wrong magnetic order, or give one to a crystal that really has none."], "structure": {"origin_choice": 2, "cell": {"a": 5.518, "c": 12.312}, "sites": [["Pr", "8i", 0.0125, 0.0125, 0.1361], ["Ni", "4c", 0, 0, 0.5], ["O", "4a", 0.75, 0.25, 0], ["O", "4e", 0.25, 0.25, 0.4781], ["O", "8i", 0.0426, 0.0426, 0.6776]], "relaxed_in": "r²SCAN+U (U = 2.4 eV on Ni)", "starting_structure": "a measured one from the Crystallography Open Database"}, "values": {"is_altermagnet_without_4f_moments": true, "largest_spin_moment_within_a_sphere_without_4f_moments_μB": 1.61, "wave_type": "d", "mean_splitting_in_the_top_1_eV_of_filled_states_eV": 0.007, "mean_splitting_in_the_bottom_1_eV_of_empty_states_eV": 0.004, "largest_splitting_in_those_filled_states_eV": 0.067, "is_clearly_below_other_sorts_of_order": false, "best_other_order_less_best_altermagnet_meV_per_magnetic_atom": 0.0}, "ground_state": {"method": "r²SCAN+U", "program": "our DFT code", "energy_above_hull_meV_per_atom": 10, "magnetic_order_without_4f_moments": "antiferromagnetic"}, "notes_on_the_results": {"notes": ["It is an altermagnet, of d-wave type. No translation or inversion takes one spin's atoms to the other's, but a twofold rotation does. So the two spins' bands are split, with a sign that changes across two surfaces through Γ. Of the orders that were searched, the best that isn't an altermagnet lies 50 meV per Ni higher. That compares the best order of each sort on the structure and k-points of the search's rougher runs, and so leaves out what each gains by relaxing. An order that alternates from cell to cell is no altermagnet. For each of the 7 distinct ways to double the cell, the one that is most like this order was also run, with no atom moved from this order's own relaxed structure. The lowest of those, which alternates across the (001) planes, lies within 0.5 meV per Ni of it, which is too close to rank. The energy that is given for the best other order counts the lowest of the doubled cells too.", "The splittings leave out spin–orbit coupling, and are between each band and the same band of the other spin at its k-point. A mean splitting is over a mesh of 251 k-points that is skewed to keep off the planes where symmetry allows no splitting. The largest splitting found in the top 1 eV of the filled states is 0.067 eV, between −1.03 and −0.96 eV from the valence top, at a point near k = (0.33, 0.09, 0.36). Bands are paired in order of energy, which understates a splitting where they cross. Here k is in the reciprocal axes of the conventional cell."]}, "run_times": {"this_property": ["Our DFT code, r²SCAN+U single point with band energies (28 atoms, 100 k-points, bands at 125 k-points, spin-polarised): 63 s on 16 vCPUs (AMD EPYC).", "Our DFT code, r²SCAN+U single point, 8 runs (spin-polarised): from 22 s (28 atoms, 64 k-points) to 48 s (56 atoms, 32 k-points) on 16 vCPUs, summing to 4.8 min.", "Together these used 94 vCPU-minutes."]}}